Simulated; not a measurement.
{"formula": "Bi2S3", "space_group": "R-3c", "property": "Seebeck coefficient against doping and temperature", "of": {"carriers": "electrons"}, "method": {"name": "Boltzmann equation at a constant relaxation time, on r²SCAN's bands with spin–orbit coupling and without rVV10", "program": "The DFT code and BoltzTraP2 26.3.1", "known_error": "In our tests on 18 doped crystals with gaps under 1 eV in r²SCAN, it missed 76 measured coefficients by 24 μV/K in the median, and nine in ten by under 100."}, "notes": ["BoltzTraP2 interpolated the bands from 185 k-points that symmetry leaves distinct, and misses further points near the edges by about 1 meV.", "Each mass is that of one parabolic band with as many electrons and the same conductivity or Seebeck coefficient. Those are of the electrons alone, and count the undoped crystal's own among them.", "The values without an axis are for grains of all orientations side by side.", "While one sign of carrier conducts, the coefficient depends on how the relaxation time changes with energy, and not on its length. The second set of values has scattering in proportion to the density of states, which in doped crystals missed measurements by more, nearly always falling short, and sometimes had the wrong sign.", "The highest power factor is sought among the dopings of 10¹⁷ to 10²¹ per cm³ that give the coefficient the carriers' own sign, and leave the Fermi level within 0.5 eV of the gap.", "Doping only moves the Fermi level in the static crystal's bands, which is crude at 10²¹ per cm³. Phonon drag and polarons are left out, and whether the crystal can be so doped or so heated isn't calculated.", "The remaining notes are on the crystal's structure and ground state.", "Without spin–orbit coupling, the gap in r²SCAN+rVV10 of a compound of Pb, Bi or Po can be far wider than the real one, as it is in PbTe and Bi₂Te₃.", "With spin–orbit coupling a gap in r²SCAN+rVV10 is usually too narrow, so it needn't be nearer the real one than the gap without."], "caution": "Some of these results are doubtful; see the notes after them.", "values": {"net_doping_per_cm3": [1e+18, 1e+19, 1e+20, 1e+21], "seebeck_coefficient_microvolt_per_K": {"300 K": [-616, -418, -226, -71], "600 K": [-584, -497, -301, -116], "900 K": [103, -368, -335, -141]}, "seebeck_coefficient_with_scattering_by_density_of_states_microvolt_per_K": {"300 K": [-578, -382, -199, -50], "600 K": [-53, -457, -272, -86], "900 K": [378, 120, -291, -114]}, "seebeck_coefficient_by_axis_microvolt_per_K": {"a": {"300 K": [-623, -425, -233, -71], "600 K": [-548, -501, -306, -117], "900 K": [174, -323, -337, -143]}, "c": {"300 K": [-606, -408, -215, -71], "600 K": [-644, -490, -295, -113], "900 K": [-136, -453, -331, -138]}}, "conductivity_over_relaxation_time_1e18_per_ohm_m_s": {"300 K": [0.028, 0.28, 2.7, 26], "600 K": [0.029, 0.26, 2.6, 25], "900 K": [0.22, 0.3, 2.4, 23]}, "conductivity_over_relaxation_time_by_axis_1e18_per_ohm_m_s": {"a": {"300 K": [0.025, 0.25, 2.4, 25], "600 K": [0.027, 0.24, 2.4, 24], "900 K": [0.26, 0.3, 2.3, 22]}, "c": {"300 K": [0.036, 0.35, 3.4, 29], "600 K": [0.032, 0.31, 3.0, 28], "900 K": [0.15, 0.32, 2.8, 25]}}, "undoped_seebeck_coefficient_microvolt_per_K": {"600 K": 280, "900 K": 176}, "undoped_seebeck_coefficient_with_scattering_by_density_of_states_microvolt_per_K": {"600 K": 563, "900 K": 379}, "undoped_seebeck_coefficient_by_axis_microvolt_per_K": {"a": {"600 K": 365, "900 K": 235}, "c": {"600 K": -55, "900 K": -44}}, "undoped_conductivity_over_relaxation_time_1e18_per_ohm_m_s": {"600 K": 0.017, "900 K": 0.24}, "undoped_conductivity_over_relaxation_time_by_axis_1e18_per_ohm_m_s": {"a": {"600 K": 0.021, "900 K": 0.29}, "c": {"600 K": 0.011, "900 K": 0.15}}, "undoped_carriers_of_each_sign_per_cm3": {"600 K": 1.6e+17, "900 K": 2.6e+18}, "fermi_level_above_the_conduction_band_bottom_eV": {"300 K": [-0.12, -0.06, 0.0, 0.13], "600 K": [-0.3, -0.18, -0.06, 0.12], "900 K": [-0.4, -0.31, -0.13, 0.09]}, "conductivity_mass_in_electron_masses": {"300 K": [0.99, 1.0, 1.0, 1.1], "600 K": [1.1, 1.1, 1.1, 1.1], "900 K": [1.2, 1.2, 1.2, 1.2]}, "seebeck_mass_in_electron_masses": {"300 K": [2.6, 2.6, 2.6, 2.4], "600 K": [2.4, 2.4, 2.4, 2.2], "900 K": [2.1, 2.1, 2.1, 1.9]}, "highest_power_factor_over_relaxation_time_1e10_W_per_m_K2_s": {"300 K": 16, "600 K": 37, "900 K": 48}, "doping_at_that_power_factor_per_cm3": {"300 K": 3e+20, "600 K": 6e+20, "900 K": 7e+20}, "seebeck_coefficient_at_that_power_factor_microvolt_per_K": {"300 K": -149, "600 K": -160, "900 K": -177}, "gap_of_these_bands_eV": 0.66}, "structure": {"cell": {"a": 7.13, "c": 18.655}, "sites": [["Bi", "12c", 0, 0, 0.1493], ["S", "18e", 0.2929, 0, 0.25]], "relaxed_in": "r²SCAN+rVV10", "starting_structure": "a calculated one from the Open Quantum Materials Database"}, "ground_state": {"method": "r²SCAN+rVV10", "program": "dft", "energy_above_hull_meV_per_atom": 62, "magnetic_order": "none"}, "notes_on_the_results": {"notes": ["The undoped crystal's own electrons and holes change the coefficient by 10 μV/K or more up to 10¹⁸ per cm³ at 600 K and up to 10¹⁹ at 900 K, and the second set's often at heavier doping and lower temperature too. Those values, of which some even have their sign reversed, hang on the gap, and on giving electrons and holes the same relaxation time. r²SCAN usually makes a gap too narrow. HSE06 gives these bands a gap of 0.86 eV.", "The bands have a gap of 0.66 eV, against a gap of 1.22 eV without spin–orbit coupling.", "Within 0.3 eV of their bottom, the conduction bands have minima at a point near k = (0, 0.15, 0.4) (6 valleys) and at Γ (one valley, 0.26 eV higher). Here k is in the reciprocal axes of the conventional cell. Valleys with a barrier of under 15 meV between them count as one.", "The undoped values hang on the gap, and the coefficient above all on the assumption that electrons and holes have the same relaxation time. At 300 K the gap is too wide for the sums to give them.", "The remaining notes are on the crystal's structure and ground state.", "The crystal lies 62 meV per atom above another structure of this formula, a measured one (COD 9003474) in space group Pnma."]}, "run_times": {"this_property": ["r²SCAN single point, 2 runs (10 atoms): 6 s (50 k-points) and 9 s (162 k-points) on 4 vCPUs (AMD EPYC).", "r²SCAN single point with band energies, 4 runs (10 atoms, 50 k-points): from 8 s (bands at 15 k-points) to 13 s (bands at 39 k-points) on 4 vCPUs (AMD EPYC), summing to 41 s.", "r²SCAN+SOC single point with band energies, 3 runs (10 atoms, 50 k-points): from 11 s (bands at 24 k-points) to 39 s (bands at 93 k-points) on 16 vCPUs, summing to 62 s.", "BoltzTraP2, band interpolation and Boltzmann transport (10 atoms, 7 bands, 185 irreducible k-points): 2 s on 4 vCPUs (AMD EPYC).", "BoltzTraP2, band interpolation and search for valleys (10 atoms, 7 bands, 185 irreducible k-points): 1 s on 4 vCPUs (AMD EPYC).", "Together these used 20 vCPU-minutes."]}}